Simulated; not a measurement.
{"formula": "ZrSb", "space_group": "P2_13", "property": "plasma frequency and Fermi velocity", "method": {"name": "r²SCAN", "program": "The DFT code and BoltzTraP2 26.3.1", "known_error": "In our tests on 28 metals, its plasma frequencies missed the measured ones by 13% in the median and were mostly too high, most of all in the magnets Fe and FeSn, at 1.7 and 2.6 times the measured."}, "notes": ["BoltzTraP2 interpolated the bands from 69 irreducible k-points. The sums over the Fermi surface are at 300 K, without spin–orbit coupling. The plasma frequency is Drude's, unscreened. All electrons are taken to have one mean free path λ, which isn't calculated. Correlations that make electrons heavier are left out.", "The remaining notes are on the crystal's structure and ground state.", "A real form can lie above another if it is made at high pressure or temperature. DFT can also misrank two forms, as r²SCAN puts rutile above anatase, and hcp Co above bcc."], "structure": {"cell": {"a": 5.674}, "sites": [["Zr", "4a", 0.1064, 0.1064, 0.1064], ["Sb", "4a", 0.4073, 0.4073, 0.4073]], "relaxed_in": "r²SCAN", "starting_structure": "a calculated one from the Materials Project"}, "values": {"plasma_frequency_eV": 3.74, "rms_fermi_velocity_1e5_m_per_s": 5.23, "resistivity_times_mean_free_path_1e-16_ohm_m2": 19.4}, "ground_state": {"method": "r²SCAN", "program": "dft", "energy_above_hull_meV_per_atom": 9, "magnetic_order": "none"}, "notes_on_the_results": {"notes": ["On their own k-mesh, these sums have 0.45 states per eV and atom at the Fermi level.", "The remaining notes are on the crystal's structure and ground state.", "The crystal lies 9 meV per atom above another structure of this formula, one from the Materials Project in space group Cmcm."]}, "run_times": {"this_property": ["r²SCAN single point with band energies, 2 runs (8 atoms, 250 k-points): 13 s (bands at 35 k-points) and 18 s (bands at 69 k-points) on 4 vCPUs (AMD EPYC).", "r²SCAN single point with band energies (8 atoms, 250 k-points, bands at 320 k-points): 18 s on 16 vCPUs (AMD EPYC).", "BoltzTraP2, band interpolation and Boltzmann transport, 2 runs (8 atoms, 4 bands): 5 s (69 irreducible k-points) and 6 s (35 irreducible k-points) on 4 vCPUs (AMD EPYC).", "Together these used 7.6 vCPU-minutes."]}}